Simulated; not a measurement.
{"material": "ZrO2 with Mg on 6.25% of the cation sites and Ta on 12.5% of the cation sites, stress-free", "series": ["Fluorite oxides with 2 Mg on cation sites and 4 Ta on cation sites, in a cell of 32 formula units, stress-free: the host changes", "ZrO2 with n Mg on cation sites and 2n Ta on cation sites, in a cell of 32 formula units, stress-free: the number n changes", "ZrO2 with 2 X on cation sites and 4 Ta on cation sites, in a cell of 32 formula units, stress-free: the element X changes"], "method": "Plane-wave PAW DFT in our DFT code, with static nuclei, in a neutral periodic cell of 32 formula units, Zr26Ta4Mg2O64. Structures were searched with the learned potential PET-MAD, which also proposed the steps, and relaxed on r²SCAN+rVV10's forces at the k-point (¼, ¼, ¼). Values in r²SCAN, PBEsol and LDA are each relaxed again in that functional, on its own lattice, and HSE06's are single points on the r²SCAN+rVV10 structures. Energies, gaps and charges are taken on four k-points that include Γ, after a search for lower electronic states, which also tries spin in the main method, and in the others if the gap is narrow. A gap is between the last filled and the first empty level there, a defect's included. The smooth cutoff is centred at 570 eV, or 510 eV in HSE06. The cell's edges are free and its angles held. The polar phase's long axis is a, its polar and spacer layers alternate along b, and its polar axis is c. Space groups are those of the pure oxides. The starting state was tested for a plateau by relaxing its atoms further, towards 0.001 eV/Å, and then its cell if they moved, and any fall of over 0.5 meV per formula unit was kept. The reversed states and any minimum on a route weren't tested so. The cations are in one fixed quasi-random arrangement. VASP 6.6.1 repeated the r²SCAN+rVV10 points at (¼, ¼, ¼) and 600 eV. Coordinations are Hoppe's effective ones, with their weighted bond lengths. The dopants' and vacancies' sites aren't searched again in the reversed state, so it can differ in energy. Uniform reversal is a climbing elastic band on which the rows of anions along c are held in step, as is the ions' net shift along a and b. The atoms are otherwise free. A barrier is its top over the starting state. That top wasn't tested for a second unstable direction, so a lower way may lie beside it. The polarisation is half the charge that a reversal moves along c, by Berry phases. Those phases, and the images' and the reversed state's energies, are at (¼, ¼, ¼). The steepest slope is the field along c at which the band's own path would run downhill throughout. Nothing is relaxed in a field, so it only estimates the intrinsic coercive field. Real films switch by nuclei and moving walls, at lower fields. The free path holds no atoms, and its barrier depends on the cell's size. It was searched with PET-MAD, on which its way between the saddles rests. The other methods have only the saddle that is highest in the main one.", "known_errors": ["The checks against measurements give mean differences, for r²SCAN+rVV10 unless another method is named. Our marks were set beforehand. A value's is in brackets, and changes between compositions or stresses have to be within 50% of their size, with 80% going the right way.", "The polarisation by the tetragonal route, against spontaneous ones inferred from Y-doped HfO2 films: 12% off on 3 values (mark 20%). This met our marks.", "That polarisation, against √3 times the remanent one of (111) HfO2 films with Ce, Y or Zr: 2.1 times as large on 5 values (mark 20%); the changes are 46% off; 2 of 2 go the right way. This missed our marks. A remanent value counts only the part of a film that is polar and switches.", "The steepest slope of a uniform reversal's energy against its polarisation, on the route where it's least, against the coercive fields along c of (111) HfO2 films with Ce, Y or Zr: 7.7 times as large on 5 values (mark 50%). This missed our marks. Films switch by nuclei and moving walls.", "Barriers have no measured values. Other dopants weren't checked, nor the effects of vacancies or strain.", "VASP's r²SCAN+rVV10 differs by 4% on 22 barriers (of 74 meV per formula unit on average).", "In undoped crystals, on 24 barriers (of 106 meV per formula unit on average), the differences from the RPA are 5% for r²SCAN+rVV10, 7% for r²SCAN, 5% for PBEsol, 9% for LDA and 12% for HSE06.", "The free path is searched twice, the second time harder, and the lower sound one is kept. ", "Our DFT code warns that the Berry phases' mesh is coarse, but 2×2×4 k-points changed 15 polarisations by 0.3% at most.", "Another quasi-random arrangement of the dopants changed 48 uniform barriers by 11% on average, and 37 meV per formula unit at most."], "doubts": ["Some of these results are doubtful; see the notes after them."], "starting_state": {"r²SCAN+rVV10": {"a_b_c_A": [5.252, 5.027, 5.059], "volume_per_cation_site_A3": 33.39, "by_element": {"Ta": {"coordination": 6.5, "bond_A": 2.04, "bader_charge_e": 3.03}, "Zr": {"coordination": 6.6, "bond_A": 2.139, "bader_charge_e": 2.69}, "Mg": {"coordination": 6.2, "bond_A": 2.151, "bader_charge_e": 1.78}, "O": {"coordination": 3.3, "bond_A": 2.123, "bader_charge_e": -1.34}}, "mean_anion_shifts_from_fluorite_A": {"tetragonal_along_a": 0.36, "polar_along_c": 0.275, "antipolar_along_c": 0.286}}, "gap_eV": {"r²SCAN+rVV10": 3.93, "HSE06": 5.01}}, "uniform_reversal": {"by the tetragonal structure": {"motion": "The threefold oxygens go back through their fluorite sites, and the same layers end polar.", "barrier_meV_per_formula_unit": {"r²SCAN+rVV10": 38.1, "r²SCAN": 35.4, "PBEsol": 38.5, "LDA": 36.4, "HSE06": 35.1, "r²SCAN+rVV10 in VASP": 38.2}, "polarisation_uC_per_cm2": {"r²SCAN+rVV10": 51.9, "r²SCAN": 48.9, "PBEsol": 52.8, "LDA": 55.4}, "steepest_slope_as_a_field_there_and_back_MV_per_cm": {"r²SCAN+rVV10": [8.4, 10.6], "r²SCAN": [7.6, 10.1], "PBEsol": [8.7, 10.4], "LDA": [8.3, 11.1]}, "reversed_state's_energy_meV_per_formula_unit": {"r²SCAN+rVV10": -6.8, "r²SCAN": -7.5, "PBEsol": -6.0, "LDA": -5.6}, "r²SCAN+rVV10": {"tetragonal_minimum": "yes", "anions'_mean_travel_against_the_cations_A": 0.549, "effective_charge_of_an_anion_over_that_travel_e": -1.97, "images": {"charge_switched_uC_per_cm2": [0.0, 7.4, 14.9, 22.9, 32.1, 39.8, 46.7, 57.9, 69.3, 79.2, 87.6, 95.6, 103.8], "energy_meV_per_formula_unit": [0.0, 6.0, 18.6, 30.2, 33.7, 30.3, 25.0, 31.8, 38.2, 32.9, 17.1, 0.6, -6.8], "largest_force_left_eV_per_A": 0.05}}, "top": {"r²SCAN+rVV10": {"a_b_c_A": [5.245, 5.055, 5.069], "volume_per_cation_site_A3": 33.6, "by_element": {"Ta": {"coordination": 5.7, "bond_A": 2.002, "bader_charge_e": 3.03}, "Zr": {"coordination": 6.3, "bond_A": 2.133, "bader_charge_e": 2.69}, "Mg": {"coordination": 4.9, "bond_A": 2.071, "bader_charge_e": 1.77}, "O": {"coordination": 3.0, "bond_A": 2.109, "bader_charge_e": -1.34}}, "mean_anion_shifts_from_fluorite_A": {"tetragonal_along_a": 0.329, "polar_along_c": -0.085, "antipolar_along_c": -0.108}}, "gap_eV": {"r²SCAN+rVV10": 4.12, "HSE06": 5.24}}}, "with the layers changing roles": {"motion": "The spacer layers turn polar as the polar ones turn into spacers. Halfway is the Pbcn structure, or the tetragonal one where the antipolar shift vanishes.", "barrier_meV_per_formula_unit": {"r²SCAN+rVV10": 70.6, "r²SCAN": 42.5, "PBEsol": 43.8, "HSE06": 31.5, "r²SCAN+rVV10 in VASP": 69.7}, "HSE06_along_the_band": {"about": "The r²SCAN+rVV10 top is image 6, where the start is 0. HSE06 was run on each inner image whose r²SCAN+rVV10 energy over the start is positive and exceeds 80% of HSE06's at that top, and its highest counts as its top. Its own path wasn't relaxed.", "energy_by_image_meV_per_formula_unit": {"2": 19.9, "3": 31.0, "4": 31.5, "5": 18.0, "6": 15.0, "7": 21.1, "8": 26.3, "9": 26.6, "10": 19.5}}, "another_way": "In r²SCAN+rVV10 this band keeps an antipolar shift halfway, as the Pbcn structure does. A second band to the same state, begun by the tetragonal structure, has a barrier of 41.9 meV per formula unit. So this route's other values aren't for the lowest way to that state.", "polarisation_uC_per_cm2": {"r²SCAN+rVV10": 52.3, "r²SCAN": 49.6, "PBEsol": 53.0, "LDA": 55.4}, "steepest_slope_as_a_field_there_and_back_MV_per_cm": {"r²SCAN+rVV10": [8.9, 10.1], "r²SCAN": [6.1, 7.6]}, "reversed_state's_energy_meV_per_formula_unit": {"r²SCAN+rVV10": 0.3, "r²SCAN": 0.1, "PBEsol": 0.6, "LDA": 0.3}, "no_field": "In PBEsol and LDA the band takes another way, or is too irregular for one.", "antipolar_shift_near_halfway_A": {"r²SCAN+rVV10": 0.27, "r²SCAN": 0.23, "PBEsol": 0.17, "LDA": 0.03}, "r²SCAN+rVV10": {"anions'_mean_travel_against_the_cations_A": 0.55, "effective_charge_of_an_anion_over_that_travel_e": -1.98, "images": {"charge_switched_uC_per_cm2": [0.0, 10.6, 25.0, 42.3, 54.0, 57.2, 55.4, 59.1, 64.4, 72.1, 82.3, 93.9, 104.7], "energy_meV_per_formula_unit": [0.0, 9.4, 30.2, 48.7, 63.7, 70.0, 70.7, 69.1, 64.6, 54.0, 35.6, 11.6, 0.3], "largest_force_left_eV_per_A": 0.06}}, "top": {"r²SCAN+rVV10": {"a_b_c_A": [5.612, 4.974, 5.16], "volume_per_cation_site_A3": 36.01, "by_element": {"Ta": {"coordination": 5.6, "bond_A": 1.983, "bader_charge_e": 3.04}, "Zr": {"coordination": 5.6, "bond_A": 2.09, "bader_charge_e": 2.69}, "Mg": {"coordination": 5.9, "bond_A": 2.108, "bader_charge_e": 1.77}, "O": {"coordination": 2.8, "bond_A": 2.073, "bader_charge_e": -1.34}}, "mean_anion_shifts_from_fluorite_A": {"tetragonal_along_a": 0.538, "polar_along_c": -0.017, "antipolar_along_c": 0.349}}, "gap_eV": {"r²SCAN+rVV10": 4.45, "HSE06": 5.57}}}, "across the cation planes": {"motion": "The threefold oxygens go on through a plane of cations, by the Pbcm structure. That moves charge the opposite way to the other two routes.", "barrier_meV_per_formula_unit": {"r²SCAN+rVV10": 137.6, "r²SCAN": 149.6, "PBEsol": 141.6, "LDA": 137.9, "HSE06": 169.4, "r²SCAN+rVV10 in VASP": 138.4}, "polarisation_uC_per_cm2": {"r²SCAN+rVV10": 69.2, "r²SCAN": 71.1, "PBEsol": 68.9, "LDA": 68.3}, "steepest_slope_as_a_field_there_and_back_MV_per_cm": {"r²SCAN+rVV10": [14.3, 15.7], "r²SCAN": [15.0, 16.7], "PBEsol": [14.9, 16.3], "LDA": [14.7, 15.8]}, "reversed_state's_energy_meV_per_formula_unit": {"r²SCAN+rVV10": 4.4, "r²SCAN": 4.2, "PBEsol": 4.1, "LDA": 4.5}, "r²SCAN+rVV10": {"anions'_mean_travel_against_the_cations_A": 0.714, "effective_charge_of_an_anion_over_that_travel_e": -2.02, "images": {"charge_switched_uC_per_cm2": [0.0, 8.8, 19.3, 33.0, 50.4, 70.4, 88.7, 105.0, 119.0, 129.7, 138.4], "energy_meV_per_formula_unit": [0.0, 8.1, 33.1, 73.5, 117.4, 137.5, 122.4, 82.2, 37.9, 12.2, 4.4], "largest_force_left_eV_per_A": 0.04}}, "top": {"r²SCAN+rVV10": {"a_b_c_A": [5.271, 4.964, 4.988], "volume_per_cation_site_A3": 32.63, "by_element": {"Ta": {"coordination": 5.8, "bond_A": 1.999, "bader_charge_e": 3.01}, "Zr": {"coordination": 6.2, "bond_A": 2.13, "bader_charge_e": 2.68}, "Mg": {"coordination": 5.8, "bond_A": 2.129, "bader_charge_e": 1.77}, "O": {"coordination": 3.0, "bond_A": 2.097, "bader_charge_e": -1.33}}, "mean_anion_shifts_from_fluorite_A": {"tetragonal_along_a": 0.361, "polar_along_c": 0.637, "antipolar_along_c": 0.64}}, "gap_eV": {"r²SCAN+rVV10": 3.54, "HSE06": 4.56}}}}, "easiest_uniform_route": {"r²SCAN+rVV10": "by the tetragonal structure", "PBEsol": "by the tetragonal structure", "HSE06": "with the layers changing roles", "r²SCAN+rVV10 in VASP": "by the tetragonal structure", "note": "r²SCAN+rVV10 counts the second band with the layers changing roles. The other methods have only the first bands."}, "lowest_free_path_found": {"search": "PET-MAD relaxed 14 paths, towards 3 reversed states. The one that was kept, by its r²SCAN+rVV10 top, began as the route with the layers changing roles, taken as a moving front. It has 1 high summit in PET-MAD, of which r²SCAN+rVV10 refined 1. No path began from the second, lower band with the layers changing roles, which might have led to a lower one.", "barrier_meV_per_formula_unit": {"r²SCAN+rVV10": 32.8, "r²SCAN": 31.9, "PBEsol": 32.3, "LDA": 24.2, "HSE06": 33.9, "r²SCAN+rVV10 in VASP": 32.9}, "r²SCAN+rVV10": {"barrier_eV_per_cell": 1.05, "barrier_over_the_lowest_uniform_one": 0.86, "rows_of_oxygen_at_the_top": {"under a fifth of the way": 4, "on their way": 5, "over four fifths of the way": 7}}, "top": {"r²SCAN+rVV10": {"a_b_c_A": [5.216, 5.057, 5.059], "volume_per_cation_site_A3": 33.36, "by_element": {"Ta": {"coordination": 5.8, "bond_A": 2.012, "bader_charge_e": 3.03}, "Zr": {"coordination": 6.4, "bond_A": 2.138, "bader_charge_e": 2.69}, "Mg": {"coordination": 5.3, "bond_A": 2.088, "bader_charge_e": 1.77}, "O": {"coordination": 3.1, "bond_A": 2.117, "bader_charge_e": -1.34}}, "mean_anion_shifts_from_fluorite_A": {"tetragonal_along_a": 0.306, "polar_along_c": -0.028, "antipolar_along_c": 0.06}}, "gap_eV": {"r²SCAN+rVV10": 4.07, "HSE06": 5.2}}}, "changes": {"from": "ZrO2, stress-free", "the barrier to uniform reversal by the tetragonal structure, in meV per formula unit": {"r²SCAN+rVV10": -4.1, "r²SCAN": -5.4, "PBEsol": -3.0, "LDA": -2.6, "HSE06": -6.0, "methods_agree_on_the_sign": "yes"}, "the barrier to uniform reversal with the layers changing roles, in meV per formula unit": {"r²SCAN+rVV10": -38.5, "r²SCAN": -36.7, "HSE06": -28.0, "methods_agree_on_the_sign": "yes among these, but there is no value in PBEsol and LDA", "note": "The other case's record lists a doubt on this."}, "the barrier to uniform reversal across the cation planes, in meV per formula unit": {"r²SCAN+rVV10": 8.5, "r²SCAN": 7.2, "PBEsol": 6.8, "LDA": 7.2, "HSE06": 5.6, "methods_agree_on_the_sign": "yes"}, "the barrier on the lowest free path found, in meV per formula unit": {"r²SCAN+rVV10": -9.4, "r²SCAN": -8.9, "PBEsol": -9.3, "LDA": -14.1, "HSE06": -7.0, "methods_agree_on_the_sign": "yes", "note": "The two paths lead to different reversed states, by different routes, which the methods can rank differently. The two paths differ in kind, as only one has its rows in step at its top."}, "the polarisation that reverses by the tetragonal structure, in μC/cm²": {"r²SCAN+rVV10": -1.8, "r²SCAN": -2.8, "PBEsol": -1.7, "LDA": -1.0, "methods_agree_on_the_sign": "yes"}, "the polarisation that reverses across the cation planes, in μC/cm²": {"r²SCAN+rVV10": 2.7, "r²SCAN": 3.3, "PBEsol": 2.7, "LDA": 2.2, "methods_agree_on_the_sign": "yes"}}, "r²SCAN+rVV10_structure_at_the_top_by_the_tetragonal_structure": {"cell_A": [[10.49, 0.0, 0.0], [0.0, 10.11, 0.0], [0.0, 0.0, 10.137]], "fractional_positions": {"Ta": "0.9959 0.0087 0.0253; 0.4839 0.4877 0.5125; 0.5197 0.7370 0.7804; 0.7558 0.4876 0.2699", "Zr": "0.9985 0.0034 0.5228; 0.0105 0.2514 0.2701; 0.0116 0.2468 0.7715; 0.9960 0.5072 0.0302; 0.9926 0.4977 0.5181; 0.9968 0.7530 0.2728; 0.0144 0.7480 0.7755; 0.2578 0.0072 0.2701; 0.2593 0.9958 0.7633; 0.2516 0.2484 0.0259; 0.2436 0.2570 0.5120; 0.2610 0.5046 0.7770; 0.2432 0.7357 0.0295; 0.2400 0.7488 0.5109; 0.4890 0.0024 0.0273; 0.4928 0.0041 0.5155; 0.5069 0.2439 0.7746; 0.4915 0.4910 0.0377; 0.4999 0.7384 0.2824; 0.7477 0.0037 0.2806; 0.7561 0.0031 0.7745; 0.7374 0.2395 0.0247; 0.7429 0.2462 0.5184; 0.7678 0.5014 0.7790; 0.7409 0.7443 0.0356; 0.7439 0.7526 0.5289", "Mg": "0.2559 0.5002 0.2697; 0.4994 0.2434 0.2729", "O": "0.1423 0.1144 0.1403; 0.1031 0.1236 0.3927; 0.1515 0.1255 0.6449; 0.0976 0.1038 0.8967; 0.0861 0.3534 0.1157; 0.1473 0.3744 0.3781; 0.0901 0.3687 0.6297; 0.1717 0.3492 0.8681; 0.1370 0.6213 0.1576; 0.0805 0.6414 0.4143; 0.1623 0.6305 0.6554; 0.1099 0.6105 0.9015; 0.0805 0.8691 0.1216; 0.1484 0.8737 0.3766; 0.0931 0.8739 0.6373; 0.1756 0.8518 0.8747; 0.3947 0.1335 0.1490; 0.3481 0.1222 0.4038; 0.4029 0.1353 0.6457; 0.3539 0.1251 0.8960; 0.3368 0.3936 0.1250; 0.4080 0.3727 0.3910; 0.3380 0.3987 0.6236; 0.4153 0.3860 0.8811; 0.3977 0.6378 0.1433; 0.3462 0.6203 0.4019; 0.4244 0.6283 0.6520; 0.3611 0.6393 0.8917; 0.3310 0.8940 0.1129; 0.4015 0.8835 0.3688; 0.3365 0.8932 0.6103; 0.4314 0.8861 0.8567; 0.6485 0.0998 0.1352; 0.6064 0.1279 0.3945; 0.6506 0.1234 0.6466; 0.6044 0.1153 0.8946; 0.5998 0.3605 0.1434; 0.6564 0.3929 0.3948; 0.5833 0.3772 0.6308; 0.6651 0.3619 0.8820; 0.6472 0.6105 0.1712; 0.5836 0.6300 0.4320; 0.6679 0.6416 0.6785; 0.6015 0.6202 0.9135; 0.5827 0.8504 0.1274; 0.6482 0.8693 0.3878; 0.5857 0.8646 0.6372; 0.6731 0.8524 0.8775; 0.8987 0.1259 0.1392; 0.8547 0.1343 0.3896; 0.8986 0.1326 0.6411; 0.8557 0.1325 0.8955; 0.8398 0.3822 0.1338; 0.9002 0.3857 0.3724; 0.8369 0.3868 0.6265; 0.9206 0.3913 0.8771; 0.8882 0.6225 0.1580; 0.8278 0.6186 0.3968; 0.9102 0.6270 0.6513; 0.8583 0.6347 0.9073; 0.8404 0.8789 0.1462; 0.8961 0.8779 0.3991; 0.8460 0.8806 0.6470; 0.9229 0.8912 0.8963"}}, "notes_on_the_results": {"doubts": ["In LDA the band with the layers changing roles settled on another way than in r²SCAN+rVV10, so its top (36.8 meV per formula unit) isn't counted as this route's barrier.", "In r²SCAN+rVV10 and PBEsol the band with the layers changing roles turns sharply at its highest image, which thus wasn't climbing when the band ended. So that barrier is only that image's height, and may be no saddle's."]}, "run_times": ["tighter r²SCAN+rVV10 relaxations of the phases in our DFT code, 13 runs (96 atoms): 59 to 88 s each on 8 vCPUs (AMD EPYC 9755).", "one route's r²SCAN+rVV10 relaxations and elastic bands in our DFT code, with starts and steps from PET-MAD, 5 runs (96 atoms): 586 to 1,481 s each on 8 vCPUs (AMD EPYC 9755).", "a search for paths with PET-MAD, and its r²SCAN+rVV10 saddles in our DFT code, 2 runs (96 atoms): 834 to 1,615 s each on 16 vCPUs (Intel Xeon 6975P-C, Intel Xeon Platinum 8488C).", "r²SCAN+rVV10 single points in our DFT code, with a search for lower electronic states and Bader charges (96 atoms): 1,597 s on 8 vCPUs (AMD EPYC 9755).", "the phases, bands and saddle relaxed again in r²SCAN, in our DFT code, with steps from PET-MAD (96 atoms): 2,449 s on 8 vCPUs (AMD EPYC 9755).", "tighter r²SCAN relaxations of the phases in our DFT code (96 atoms): 192 s on 8 vCPUs (AMD EPYC 9755).", "r²SCAN single points in our DFT code, with a search for lower electronic states (96 atoms): 849 s on 8 vCPUs (AMD EPYC 9755).", "the phases, bands and saddle relaxed again in PBEsol, in our DFT code, with steps from PET-MAD (96 atoms): 2,170 s on 8 vCPUs (AMD EPYC 9755).", "tighter PBEsol relaxations of the phases in our DFT code (96 atoms): 148 s on 8 vCPUs (AMD EPYC 9755).", "PBEsol single points in our DFT code, with a search for lower electronic states (96 atoms): 138 s on 8 vCPUs (AMD EPYC 9755).", "the phases, bands and saddle relaxed again in LDA, in our DFT code, with steps from PET-MAD (96 atoms): 3,185 s on 8 vCPUs (AMD EPYC 9755).", "tighter LDA relaxations of the phases in our DFT code (96 atoms): 151 s on 8 vCPUs (AMD EPYC 9755).", "LDA single points in our DFT code, with a search for lower electronic states (96 atoms): 151 s on 8 vCPUs (AMD EPYC 9755).", "HSE06 single points in our DFT code, with a search for lower electronic states, 2 runs (96 atoms): 58 to 67 s each on one H100.", "r²SCAN+rVV10 single points in our DFT code, with a search for lower electronic states and Berry phases (96 atoms): 1,922 s on 8 vCPUs (AMD EPYC 9755).", "r²SCAN single points in our DFT code, with a search for lower electronic states and Berry phases (96 atoms): 2,196 s on 8 vCPUs (AMD EPYC 9755).", "PBEsol single points in our DFT code, with a search for lower electronic states and Berry phases (96 atoms): 552 s on 8 vCPUs (AMD EPYC 9755).", "LDA single points in our DFT code, with a search for lower electronic states and Berry phases (96 atoms): 508 s on 8 vCPUs (AMD EPYC 9755).", "r²SCAN+rVV10 single points in our DFT code, with a search for lower electronic states, 3 runs (96 atoms): 191 to 407 s each on 8 vCPUs (AMD EPYC 9755)."]}